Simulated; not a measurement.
{"formula": "AlP", "space_group": "F-43m", "property": "elastic stiffness", "method": {"name": "r²SCAN, from the stresses under strains of about 1% with the atoms relaxed, at 0 K", "program": "dft", "known_error": "In our tests of r²SCAN on semiconductors and insulators without moments, the bulk modulus was typically 6% from the measured one (167 crystals), and the shear modulus 4%, mostly too high (57)."}, "notes": ["The constants are the independent ones, in Voigt's notation.", "The first three moduli are a polycrystal's, as Hill's means of Reuss's and Voigt's bounds, and they give the sound speeds and the Debye temperature. The hydrostatic bulk modulus is a single crystal's, in the limit of zero pressure. The minimum conductivity is Cahill's estimate of what vibrations alone would carry in the same solid fully disordered, at high temperature, and isn't the crystal's.", "An elastically stable crystal can still have unstable vibrations.", "The remaining notes are on the crystal's structure and ground state.", "The gap in r²SCAN is typically 20 to 30% too narrow, by our tests."], "structure": {"cell": {"a": 5.479}, "sites": [["Al", "4a", 0, 0, 0], ["P", "4c", 0.25, 0.25, 0.25]], "relaxed_in": "r²SCAN", "starting_structure": "a measured one from the Crystallography Open Database"}, "values": {"bulk_modulus_GPa": 90.3, "shear_modulus_GPa": 51.6, "young_modulus_GPa": 130, "poisson_ratio": 0.26, "elastically_stable": true, "elastic_constants_GPa": {"C11": 137, "C12": 67.0, "C44": 66.8}, "density_g_per_cm3": 2.34, "hydrostatic_bulk_modulus_GPa": 90.3, "bulk_modulus_bounds_GPa": [90.3, 90.3], "shear_modulus_bounds_GPa": [49.1, 54.1], "universal_anisotropy_index": 0.51, "bulk_over_shear_modulus": 1.75, "young_moduli_along_x_y_z_GPa": [93.1, 93.1, 93.1], "linear_compressibilities_along_x_y_z_per_TPa": [3.69, 3.69, 3.69], "longitudinal_sound_speed_km_per_s": 8.25, "transverse_sound_speed_km_per_s": 4.69, "mean_sound_speed_km_per_s": 5.22, "debye_temperature_K": 567, "minimum_lattice_thermal_conductivity_W_per_m_K": 1.3}, "measured": ["Measured: Debye temperature 687 K (300 K).", "Measured: bulk modulus 95 GPa.", "Measured: density 2.4 g/cm³ (cubic, 300 K).", "Measured: density 2.42 g/cm³."], "ground_state": {"method": "r²SCAN", "program": "dft", "energy_above_hull_meV_per_atom": 0, "magnetic_order": "none"}, "run_times": {"this_property": ["r²SCAN relaxation in a fixed cell for the elastic constants, 2 runs (2 atoms, 432 k-points, 3 steps): 2 to 3 s each on 4 vCPUs (AMD EPYC)."]}}